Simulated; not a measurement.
{"formula": "SrVOSe2", "space_group": "C2/m", "property": "orbital make-up of the electronic states", "method": {"name": "r²SCAN, with Löwdin's projections of the states", "program": "our DFT code", "known_error": "In our tests on 61 crystals, our DFT code and VASP agreed within 0.05 eV on a centre and 1 point on a share nine times in ten, but another choice of orbitals often changes a share by 10 to 60% of itself, and typically moves a centre by 0.1 eV, or by 0.3 for an early metal's d and 0.7 for a metal's p."}, "notes": ["Our DFT code projects the states on free atoms' orbitals, made orthogonal by Löwdin's method, and our own script averages over energy, so counts and shares are approximate.", "A shell's centre is the mean energy of the middle 80% of its filled states, over all its element's atoms, and its marks are the means around their 10% and 90% points. Its count includes its share of the bonds, so a formally empty shell has one too.", "What a shell has below the lowest energy that is counted, as in the 2s bands of N, O and F, is left out, so its count can be short.", "Energies are from the Fermi level, and states are counted down to −12 eV. A shell may have gaps between its marks, so its centre is a mean and needn't be a level. Weight in a distant band can pull a mark far out, and the centre too.", "Densities of states are of both spins, and are converged to about 5%, except beside narrow peaks and in dips. Those at the Fermi level are averaged over about 0.1 eV, so beside a steep edge they take in its tail.", "The rest of the states lies in shells that aren't named, such as most elements' outer s, or in no orbital, as between the atoms. Most metals' empty p shells aren't projected on, so their neighbours' counts and shares take in part of that weight.", "The empty d shell of Sr is projected on for the shares, and not for the counts.", "The d shell of Sr is wide enough to take in part of the neighbours' states, so its weight at the Fermi level can be too high.", "These states are calculated without spin–orbit coupling, which would split Se 4p.", "The remaining notes are on the crystal's structure and ground state.", "Without a U, r²SCAN can turn an insulating sulfide or selenide with moments into a metal, as r²SCAN did GaV₄S₈ in our tests, though most such metals had no gap in HSE06 either.", "r²SCAN can give a metal moments that are too large, or that the real one lacks, and can choose the wrong order."], "caution": "The crystal's structure or ground state is in some doubt; see the notes after the results.", "values": {"filled_shells": {"V 3d": {"electrons_per_atom": 3.4, "centre_eV": -2.3, "lower_mark_eV": -4.6, "upper_mark_eV": -0.3}, "O 2p": {"electrons_per_atom": 5.0, "centre_eV": -3.69, "lower_mark_eV": -5.1, "upper_mark_eV": -2.1}, "Se 4p": {"electrons_per_atom": 4.8, "centre_eV": -2.48, "lower_mark_eV": -4.4, "upper_mark_eV": -0.8}}, "states_at_the_fermi_level_per_eV_per_atom": 0.28, "mean_states_per_eV_per_atom_in_ranges_from_the_fermi_level": {"−1.5 to 0 eV": 0.55, "−0.3 to 0 eV": 0.38, "0 to 0.3 eV": 0.23, "0 to 1.5 eV": 0.27}, "shares_at_the_fermi_level_percent": {"V 3d": 56, "Se 4p": 38, "O 2p": 2, "Sr 4d": 1, "the rest": 3}, "states_at_the_fermi_level_per_eV_per_atom_of_its_element": {"Sr 4d": 0.02, "V 3d": 0.79, "O 2p": 0.025, "Se 4p": 0.26}}, "structure": {"cell": {"a": 11.821, "b": 3.844, "c": 8.598, "beta": 90}, "sites": [["Sr", "4i", 0.2303, 0, 0.6944], ["V", "2a", 0, 0, 0], ["V", "2d", 0, 0.5, 0.5], ["O", "4i", 0.3537, 0, 0.4488], ["Se", "4i", 0.0467, 0, 0.2968], ["Se", "4i", 0.3651, 0, 0.0358]], "relaxed_in": "r²SCAN", "starting_structure": "a calculated one, made by putting other elements into a structure from the Materials Project or the Crystallography Open Database and relaxing it with the learned potential PET-OMat"}, "ground_state": {"method": "r²SCAN", "program": "our DFT code", "energy_above_hull_meV_per_atom": 98, "magnetic_order": "ferromagnetic", "kind_of_order_is_decided_in_this_method": false}, "notes_on_the_results": {"notes": ["Within 1.5 eV of the Fermi level the density of states, per eV and atom and averaged over about 0.1 eV, is highest (1.05) at +1.45 eV. Unaveraged, it is under 0.002, as in a gap or a very light band, from about +0.83 to +1.18 eV.", "The remaining notes are on the crystal's structure and ground state.", "The magnetic order is undecided, since the lowest states are too close to rank with confidence."]}, "run_times": {"this_property": ["Our DFT code, r²SCAN single point with density of states, 2 runs (10 atoms, 400 k-points, 2,592-point k-mesh for the density of states, spin-polarised): 96 s to 2.1 min each on 16 vCPUs (AMD EPYC).", "Of these, the runs added for the analysis of the shells (methods run: r²SCAN) used 26 vCPU-minutes.", "Of these, the runs added for the analysis of the Fermi level (methods run: r²SCAN) used 34 vCPU-minutes.", "A calculation may also rest on runs that weren't added for it."]}}